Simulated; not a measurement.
{"formula": "AcFeIO6", "space_group": "P312", "property": "refractive index and optical absorption", "method": {"name": "r²SCAN by independent particles, moved to HSE06's gap, without excitons, local fields, phonons or spin–orbit coupling", "program": "dft", "known_error": "We have no test on magnets, and in our tests on 54 other crystals with direct gaps over 1.2 eV, it missed the refractive index measured below the gap by 3% on average."}, "notes": ["In a magnet one shift for all transitions is crude, and those within an ion's own shell, which colour many such crystals, are missing. If p, d or f levels of I form a band edge, spin–orbit coupling mixes them, which can brighten a weak or forbidden transition, though not one that parity forbids.", "HSE06 can hold up moments and open a false gap in a compound that is really a metal, as many with one d electron or a mixed valence are.", "The onsets share the error of HSE06's gap. In our tests on 44 magnetic insulators of 3d metals, HSE06 missed the measured gap, mostly an edge of absorption, by 0.7 eV on average, and was usually too wide.", "The remaining notes are on the crystal's structure and ground state.", "r²SCAN can choose the wrong magnetic order, or give one to a crystal that really has none."], "caution": "Some of these results are doubtful; see the notes after them.", "values": {"refractive_index_at_long_wavelengths": 2.5, "electronic_permittivity": 6.31, "refractive_index_at_589_nm": 1.02, "refractive_index_at_589_nm_by_polarisation": {"across c": 0.56, "along c": 1.94}, "birefringence_at_long_wavelengths": 0.592, "birefringence_at_589_nm": 1.384, "abbe_number": null, "onset_of_direct_absorption_at_1_per_μm_eV": 1.47, "onset_above_band_gap_eV": 0.31, "onset_of_direct_absorption_at_10_per_μm_eV": 1.47, "direct_absorption_at_589_nm_per_μm": 19, "efficiency_of_an_ideal_solar_cell_0.5_μm_thick_by_direct_absorption_percent": 20.7}, "structure": {"cell": {"a": 5.306, "c": 5.357}, "sites": [["Fe", "1a", 0, 0, 0], ["Ac", "1d", "1/3", "2/3", 0.5], ["I", "1e", "2/3", "1/3", 0], ["O", "6l", 0.3436, 0.0474, 0.7939]], "relaxed_in": "r²SCAN", "starting_structure": "a calculated one from the Alexandria database"}, "ground_state": {"method": "r²SCAN", "program": "dft", "energy_above_hull_meV_per_atom": 65, "magnetic_order": "antiferromagnetic"}, "notes_on_the_results": {"notes": ["Every transition is moved up by 0.67 eV, which makes the least direct gap 1.47 eV, as in HSE06. The band gap in HSE06 is 1.15 eV, and without phonons nothing is absorbed between the two.", "The transition across r²SCAN's least direct gap is weak: its Kane energy 2|p|²/m is 0.24 eV, as a mean over polarisations (0.33 across c and 0.06 along c). That is summed over the 2 transitions within about 0.03 eV of the lowest. No transition at that point up to 3.0 eV higher has a mean Kane energy of 1 eV. But absorption is strong just above that gap, so the transition across the least direct gap doesn't describe the edge.", "Up to 8 eV, the mean ε₂, smoothed by 0.1 eV, has peaks of 14 at 1.6 eV, 0.25 at 2.9 eV, 3.0 at 5.4 eV and 3.7 at 6.2 eV.", "Light of 589 nm lies above the direct gap, so the index there is the real part of a complex one, which we haven't tested and which can change fast with the wavelength. The mean index rises by 0.4918 from 656 to 486 nm, for an Abbe number of 0.0, which doesn't count, since the crystal absorbs at or near those wavelengths.", "The mean indices, the absorption, its onsets and the efficiency are from n and k averaged over the three principal polarisations, whose permittivities are the eigenvalues of the complex tensor. The electronic permittivity is the mean of those eigenvalues in the static limit, and so needn't be the mean index squared. At 589 nm the three polarisations have indices of 0.56, 0.56 and 1.94, and coefficients 4πk/λ of 29, 29 and 0.29 per μm. Where the polarisations differ much, a real film or powder can be far from their mean, depending on its grains' size and orientation. Strong transitions at lower photon energies push at least one polarisation's ε₁ near or below zero there. Local fields and those transitions' lifetimes would move and weaken that resonance, so the values at this wavelength are only rough.", "Sunlight (AM1.5G) offers 42.3 mA/cm² above the band gap of 1.15 eV, of which a film 500 nm thick on a mirror, with no reflection at its front, absorbs 26.5 by direct transitions. With only the radiative loss of a perfect absorber with that gap, a film's efficiency would be 20.7%. With so indirect a gap a real film also absorbs with a phonon's help, as silicon does, and could be far more efficient.", "The remaining notes are on the crystal's structure and ground state.", "Without a U, the gap in r²SCAN of a compound with moments on an open d shell can be several times too narrow."]}, "run_times": {"this_property": ["HSE06 single point with band energies (18 atoms, 32 k-points, bands at 2 k-points, spin-polarised): 86 s on 32 vCPUs (Intel Xeon).", "r²SCAN single point with independent-particle optics, 2 runs (18 atoms, 500 k-points, spin-polarised): 31 s (1 k-point for the optics, 58 empty bands) and 14 min (90 empty bands, k·p interpolation between the k-points) on 16 vCPUs (AMD EPYC).", "Together these used 4.6 vCPU-hours."]}}